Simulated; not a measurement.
{"material": "amorphous SiO₂/largely crystalline HfO₂ with an oxide layer of 75% Ga and 25% Sc", "family": "dipole layers between amorphous silica and largely crystalline hafnia", "design": {"dopant": "Sc", "codopant": "Ga", "share": 75}, "added_cations_1e14_per_cm2": {"Ga": 5.44, "Sc": 1.81}, "method": "Learned potentials made this structure. NEP89 quenched the two films, and PET-MAD relaxed them, and then, with every mass set to 25 u, melted the middle of the stack at 5000 K, held it at 3200 K for 4.5 ps, cooled it to 1400 K in 9 ps and then to 100 K, and relaxed it. r²SCAN at 500 eV (PAW, Γ point, dipole correction) then relaxed it for up to 12 steps, towards 0.12 eV/Å. Atoms tagged 0 stayed where the potentials put them, and those tagged 2 moved as one body. The undoped stacks' and crystalline oxides' values were calculated beforehand in the DFT code, with the same PAW files. A threshold shift is the vacuum step of a blank, which is the same stack with a layer of HfO₂, less this stack's.", "check_against_measurements": "This method missed its check: for six elements, differences between mean shifts were 0.32 V off, where 0.25 was allowed and predicting no change gives 0.44. That supports a large change's direction, and not its size. The other quantities are unchecked. No measured shift was compared for Ga. Measured with Sc alone, in other stacks: −0.05 V for a whole film of its oxide, with fixed charge taken out (Adachi et al., ECS Transactions 11(4), 157, 2007).", "limits": "There is no silicon channel, gate metal or fixed charge, and the layer was put at the interface by hand. The potentials have no explicit long-range electrostatics. PET-MAD's energies favour large dipoles more than r²SCAN's do, so it probably exaggerates differences between layers. The slab's free faces can set its gap. The melt's height is fixed by an assumed volume for each oxide, which the added thickness mostly repeats.", "note": "This is one small glass. Its step scatters from glass to glass by 0.6 to 1.2 V, depending on the layer, so only the mean of many is a prediction. A state's shares are as the DFT code divides it among the atoms, and another division would give other shares.", "zero_of_the_shifts": "The blank only adds HfO₂ to HfO₂, which should shift nothing, yet its vacuum step lies 0.26 ± 0.05 V from that of the stack with no layer, for an unknown cause. So the zero of these shifts is unsure by about that much, and those from the blank were mostly more negative than the measured ones.", "threshold_shift_of_all_cells_V": {"mean": 0.043, "standard_error": 0.068, "cells": 127, "mean_from_the_stack_with_no_layer": 0.308}, "r2SCAN": {"vacuum_step_hafnia_less_silica_eV": -2.438, "slab_gap_eV": 3.722, "highest_filled_state_shares": {"O": 0.95, "Si": 0.0, "Hf": 0.04, "Sc": 0.0, "Ga": 0.02}, "lowest_empty_state_shares": {"O": 0.44, "Si": 0.0, "Hf": 0.48, "Sc": 0.05, "Ga": 0.03}, "threshold_shift_V": 0.609, "largest_force_left_eV_per_angstrom": 0.091, "dopants": {"Ga": {"effective_coordination_number": 4.13, "oxygen_bond_angstrom": 1.872, "share_of_its_oxygens_on_Si": 0.21, "share_of_its_oxygens_on_Hf": 0.88}, "Sc": {"effective_coordination_number": 5.03, "oxygen_bond_angstrom": 2.081, "share_of_its_oxygens_on_Si": 0.3, "share_of_its_oxygens_on_Hf": 1.0}}, "Si_O_Si_bridges": 43, "oxygens_on_one_Si": 10, "O_O_bonds": 0}, "structure_from_the_learned_potentials": {"cell_angstrom": [10.5, 10.5, 28.0], "elements": "O O Si O O Si O O O O Si Si O Si O O Si Si Si O Si O O O Si Si O O O O Si Si O O O O Si O O O O O Si O Si Si O Si O O O O Si O O O O O O O O Si O Si Si Si O O Si O O O O O Hf O O O O O O Hf Hf Hf Hf O Hf Hf O O O O O O O Hf O Hf O O O O O O Hf O Hf Hf O O Hf O Hf O O O O O Hf Hf Hf O O Hf O O O Hf O O O Hf Hf O O Hf O O O O Hf Hf O O Sc Ga O O O Ga O Sc O O Ga O O O Ga Ga O O O Ga", "tags": "10011100110111100111001010010100011010000001010000110001011001111111010121122121211112211111222221211221122211222122111111112222111221221211222211111111111111111111", "positions_angstrom": [[10.489, 5.635, 10.192], [4.109, 6.675, 7.134], [1.584, 4.051, 7.657], [8.777, 10.102, 12.012], [7.809, 6.152, 9.899], [1.271, 4.68, 10.557], [2.352, 7.379, 5.381], [8.678, 5.124, 7.274], [3.277, 1.818, 10.188], [8.893, 3.348, 9.388], [1.629, 8.667, 6.101], [9.096, 6.069, 10.877], [0.206, 5.346, 14.166], [1.419, 8.984, 9.264], [6.217, 0.486, 11.946], [1.655, 8.47, 7.727], [7.398, 9.168, 8.19], [5.277, 7.055, 12.456], [7.727, 0.781, 12.462], [1.556, 0.943, 12.357], [3.836, 0.393, 5.959], [2.869, 3.189, 7.189], [3.704, 7.169, 12.835], [0.127, 3.354, 7.493], [3.768, 2.986, 14.081], [7.943, 5.652, 5.91], [7.91, 9.407, 5.09], [10.408, 9.247, 9.853], [6.96, 10.434, 7.27], [2.21, 8.061, 10.308], [5.672, 6.67, 7.554], [6.789, 10.482, 5.649], [5.194, 10.15, 5.409], [2.087, 10.446, 9.201], [5.803, 8.44, 11.797], [5.534, 3.272, 6.315], [9.07, 9.088, 10.763], [0.074, 8.82, 5.613], [6.182, 8.06, 8.249], [6.534, 6.389, 6.222], [7.602, 4.289, 5.038], [2.514, 9.981, 5.707], [3.943, 3.288, 5.96], [4.782, 10.19, 9.863], [9.007, 8.393, 5.816], [5.123, 9.902, 11.451], [3.984, 0.674, 7.564], [2.973, 6.073, 6.128], [8.116, 2.613, 6.941], [3.692, 1.853, 5.205], [1.103, 3.145, 11.12], [2.0, 4.452, 9.159], [9.042, 3.619, 7.788], [3.614, 4.779, 5.306], [7.008, 1.477, 5.005], [5.529, 5.942, 11.304], [8.846, 6.849, 5.263], [3.381, 2.796, 12.548], [8.745, 4.708, 11.752], [8.65, 8.45, 7.414], [5.913, 5.393, 8.522], [3.574, 0.558, 9.162], [8.282, 2.117, 11.727], [8.166, 3.437, 10.849], [2.31, 2.1, 11.489], [6.4, 5.351, 10.064], [9.148, 7.59, 11.45], [6.622, 3.801, 10.486], [7.038, 2.917, 5.775], [7.85, 9.425, 9.715], [1.665, 5.462, 6.879], [3.703, 9.923, 12.212], [0.54, 5.987, 22.989], [9.504, 9.512, 15.07], [0.81, 4.493, 18.673], [8.18, 7.728, 20.98], [5.46, 0.733, 21.175], [8.712, 2.602, 16.534], [8.224, 2.476, 22.935], [7.188, 8.121, 16.556], [0.535, 2.487, 22.994], [3.614, 10.441, 16.06], [3.452, 7.884, 18.909], [1.999, 5.901, 13.583], [5.479, 7.936, 15.664], [0.533, 9.49, 22.995], [6.932, 4.227, 22.562], [8.773, 9.339, 16.89], [10.112, 0.323, 17.982], [4.78, 2.526, 19.34], [5.758, 3.777, 17.148], [10.382, 7.895, 16.775], [8.18, 4.225, 20.977], [8.224, 9.473, 22.94], [5.459, 4.232, 21.172], [1.682, 7.738, 22.566], [0.21, 0.735, 21.178], [1.296, 0.525, 19.039], [2.93, 7.744, 20.979], [2.588, 4.194, 17.541], [7.405, 2.34, 19.023], [8.18, 0.724, 20.982], [5.459, 7.736, 21.174], [4.95, 9.667, 14.875], [6.065, 0.53, 18.806], [0.208, 7.737, 21.179], [4.344, 2.483, 21.461], [6.931, 7.728, 22.565], [3.92, 8.644, 17.007], [9.187, 8.548, 18.864], [1.68, 0.737, 22.569], [8.229, 5.972, 22.935], [9.595, 2.482, 21.464], [4.709, 6.172, 16.357], [5.783, 2.481, 22.989], [2.976, 9.489, 22.939], [5.121, 1.096, 16.945], [1.94, 6.562, 18.25], [6.391, 4.13, 19.064], [0.664, 8.439, 15.008], [9.697, 3.97, 15.226], [1.518, 9.072, 19.028], [3.036, 1.828, 14.987], [6.993, 2.008, 15.661], [2.931, 4.236, 20.976], [2.981, 5.988, 22.93], [2.978, 2.491, 22.938], [9.597, 5.982, 21.463], [6.758, 9.281, 19.083], [1.775, 10.102, 15.128], [4.412, 6.206, 19.373], [9.593, 9.484, 21.466], [6.929, 0.728, 22.566], [4.297, 9.688, 19.407], [5.787, 5.981, 22.986], [4.348, 5.984, 21.458], [10.174, 5.988, 19.386], [0.209, 4.232, 21.178], [10.424, 4.545, 17.006], [2.142, 6.914, 15.426], [1.685, 4.235, 22.564], [4.343, 9.485, 21.465], [5.782, 9.481, 22.993], [2.93, 0.742, 20.983], [5.776, 4.827, 15.187], [7.55, 7.645, 19.176], [7.174, 5.901, 18.889], [2.1, 5.414, 11.698], [5.327, 2.898, 14.546], [2.892, 5.849, 16.706], [5.929, 6.694, 13.961], [3.932, 2.724, 17.566], [3.407, 4.537, 14.51], [7.514, 0.501, 17.172], [0.293, 7.598, 18.557], [2.576, 1.103, 17.706], [7.606, 4.048, 14.958], [7.622, 1.08, 14.069], [9.024, 1.843, 18.13], [2.592, 8.494, 12.013], [10.498, 2.58, 19.21], [1.234, 7.884, 13.142], [0.185, 2.428, 14.631], [1.349, 1.191, 14.14]]}, "structure_after_r2SCAN": {"cell_angstrom": [10.5, 10.5, 28.0], "elements": "O O Si O O Si O O O O Si Si O Si O O Si Si Si O Si O O O Si Si O O O O Si Si O O O O Si O O O O O Si O Si Si O Si O O O O Si O O O O O O O O Si O Si Si Si O O Si O O O O O Hf O O O O O O Hf Hf Hf Hf O Hf Hf O O O O O O O Hf O Hf O O O O O O Hf O Hf Hf O O Hf O Hf O O O O O Hf Hf Hf O O Hf O O O Hf O O O Hf Hf O O Hf O O O O Hf Hf O O Sc Ga O O O Ga O Sc O O Ga O O O Ga Ga O O O Ga", "tags": "10011100110111100111001010010100011010000001010000110001011001111111010121122121211112211111222221211221122211222122111111112222111221221211222211111111111111111111", "positions_angstrom": [[10.624, 5.774, 10.269], [4.109, 6.675, 7.134], [1.584, 4.051, 7.657], [8.89, 10.148, 11.966], [7.939, 6.122, 9.819], [1.404, 4.805, 10.547], [2.352, 7.379, 5.381], [8.678, 5.124, 7.274], [3.288, 1.958, 10.059], [8.952, 3.404, 9.388], [1.629, 8.667, 6.101], [9.176, 6.123, 10.869], [0.494, 5.544, 13.902], [1.498, 9.0, 9.249], [6.385, 0.661, 11.894], [1.655, 8.47, 7.727], [7.398, 9.168, 8.19], [5.52, 7.25, 12.299], [7.907, 0.868, 12.416], [1.748, 1.061, 12.284], [3.836, 0.393, 5.959], [2.869, 3.189, 7.189], [3.966, 7.369, 12.735], [0.127, 3.354, 7.493], [4.069, 3.174, 13.861], [7.943, 5.652, 5.91], [7.91, 9.407, 5.09], [10.492, 9.193, 9.864], [6.96, 10.434, 7.27], [2.406, 8.103, 10.218], [5.672, 6.67, 7.554], [6.789, 10.482, 5.649], [5.194, 10.15, 5.409], [2.137, 10.478, 9.246], [6.0, 8.62, 11.604], [5.534, 3.272, 6.315], [9.126, 9.112, 10.731], [0.074, 8.82, 5.613], [6.182, 8.06, 8.249], [6.534, 6.389, 6.222], [7.602, 4.289, 5.038], [2.514, 9.981, 5.707], [3.943, 3.288, 5.96], [4.887, 10.375, 9.821], [9.007, 8.393, 5.816], [5.3, 10.09, 11.376], [3.984, 0.674, 7.564], [2.973, 6.073, 6.128], [8.116, 2.613, 6.941], [3.692, 1.853, 5.205], [1.195, 3.313, 11.195], [2.023, 4.468, 9.133], [9.042, 3.619, 7.788], [3.614, 4.779, 5.306], [7.008, 1.477, 5.005], [5.684, 6.064, 11.23], [8.846, 6.849, 5.263], [3.583, 2.946, 12.369], [8.842, 4.774, 11.756], [8.65, 8.45, 7.414], [5.913, 5.393, 8.522], [3.604, 0.639, 9.139], [8.496, 2.186, 11.698], [8.269, 3.504, 10.856], [2.423, 2.251, 11.411], [6.503, 5.372, 10.017], [9.118, 7.632, 11.454], [6.712, 3.846, 10.532], [7.038, 2.917, 5.775], [7.912, 9.466, 9.688], [1.665, 5.462, 6.879], [3.906, 10.082, 12.186], [1.007, 6.262, 22.656], [9.964, 9.847, 14.834], [1.154, 4.754, 18.339], [8.647, 8.004, 20.648], [5.927, 1.008, 20.843], [8.977, 2.962, 16.349], [8.691, 2.752, 22.602], [7.607, 8.409, 16.382], [1.002, 2.763, 22.662], [4.059, 10.651, 15.765], [3.876, 8.128, 18.594], [2.3, 6.07, 13.386], [5.918, 8.159, 15.444], [1.0, 9.765, 22.663], [7.399, 4.503, 22.229], [9.211, 9.658, 16.623], [10.544, 0.64, 17.618], [5.14, 2.814, 19.02], [6.111, 4.005, 16.803], [10.69, 8.098, 16.508], [8.647, 4.501, 20.644], [8.691, 9.749, 22.608], [5.926, 4.508, 20.839], [2.149, 8.014, 22.234], [0.676, 1.01, 20.846], [1.695, 0.788, 18.719], [3.397, 8.02, 20.647], [2.942, 4.424, 17.28], [7.746, 2.657, 18.77], [8.647, 1.0, 20.65], [5.926, 8.011, 20.841], [5.403, 9.862, 14.614], [6.461, 0.795, 18.564], [0.674, 8.013, 20.847], [4.811, 2.759, 21.128], [7.398, 8.004, 22.232], [4.353, 8.874, 16.72], [9.652, 8.908, 18.616], [2.147, 1.013, 22.237], [8.696, 6.248, 22.602], [10.062, 2.758, 21.131], [5.087, 6.404, 16.085], [6.25, 2.756, 22.656], [3.442, 9.765, 22.607], [5.54, 1.338, 16.659], [2.356, 6.821, 17.983], [6.747, 4.45, 18.71], [1.034, 8.64, 14.78], [9.983, 4.193, 14.955], [1.938, 9.346, 18.696], [3.369, 2.045, 14.824], [7.274, 2.29, 15.501], [3.398, 4.511, 20.643], [3.448, 6.263, 22.598], [3.445, 2.766, 22.605], [10.064, 6.257, 21.13], [7.194, 9.578, 18.897], [2.195, 10.262, 14.964], [4.874, 6.455, 19.034], [10.06, 9.76, 21.134], [7.396, 1.003, 22.234], [4.722, 9.951, 19.083], [6.254, 6.257, 22.653], [4.814, 6.26, 21.125], [10.56, 6.277, 19.063], [0.676, 4.508, 20.845], [10.77, 4.84, 16.693], [2.47, 7.115, 15.21], [2.152, 4.511, 22.232], [4.81, 9.76, 21.132], [6.249, 9.756, 22.66], [3.397, 1.017, 20.65], [6.09, 5.039, 14.853], [8.004, 7.944, 18.831], [7.611, 6.187, 18.556], [2.423, 5.535, 11.526], [5.643, 3.092, 14.251], [3.287, 6.059, 16.442], [6.287, 6.932, 13.742], [4.287, 2.951, 17.241], [3.732, 4.727, 14.305], [7.933, 0.789, 16.993], [0.707, 7.874, 18.268], [3.016, 1.326, 17.437], [7.902, 4.272, 14.649], [7.858, 1.179, 14.013], [9.364, 2.1, 17.874], [2.832, 8.658, 11.862], [10.849, 2.854, 18.923], [1.456, 8.017, 12.934], [0.501, 2.619, 14.525], [1.625, 1.346, 14.063]]}, "run_times": ["melt and quench of 2 cells with the learned potential PET-MAD, 64 runs (164 atoms): 2,055 to 5,384 s each on 4 vCPUs (AMD EPYC, Intel Xeon).", "r²SCAN relaxation, 128 runs (164 atoms): 103 to 858 s each on 16 vCPUs (AMD EPYC, Intel Xeon).", "HSE06 single point, 4 runs (164 atoms): 388 to 704 s each on 16 vCPUs (AMD EPYC, Intel Xeon)."]}